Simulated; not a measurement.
{"formula": "C13H9CoN5O5", "space_group": "C2/c", "property": "band gap", "method": {"name": "HSE06, without phonons or spin–orbit coupling", "program": "dft", "known_error": "In our tests on 44 magnetic insulators of 3d metals, HSE06 missed the measured gap, mostly an edge of absorption, by 0.7 eV on average, and was usually too wide."}, "notes": ["The least direct gap is taken within one spin.", "Excitations within a partly filled d shell can absorb light far below this gap.", "Coordinates of k are in the reciprocal axes of the conventional cell.", "The remaining notes are on the crystal's structure and ground state.", "r²SCAN+rVV10 can choose the wrong magnetic order, or give one to a crystal that really has none."], "caution": "The crystal's structure or ground state is in some doubt; see the notes after the results.", "structure": {"cell": {"a": 12.347, "b": 13.637, "c": 7.371, "beta": 94.43}, "sites": [["Co", "4a", 0, 0, 0], ["C", "4e", 0, 0.1752, 0.25], ["C", "4e", 0, 0.2853, 0.25], ["C", "4e", 0, 0.4888, 0.25], ["C", "8f", 0.0812, 0.3355, 0.1676], ["C", "8f", 0.0839, 0.4374, 0.1768], ["C", "8f", 0.1785, 0.409, 0.5934], ["C", "8f", 0.2204, 0.1096, 0.4587], ["C", "8f", 0.2299, 0.0473, 0.9241], ["O", "4e", 0, 0.9176, 0.25], ["O", "8f", 0.0375, 0.1337, 0.1159], ["O", "8f", 0.0873, 0.2214, 0.7464], ["N", "4e", 0, 0.822, 0.25], ["N", "8f", 0.1638, 0.023, 0.4686], ["N", "8f", 0.1723, 0.4903, 0.1146], ["H", "4e", 0, 0.568, 0.25], ["H", "8f", 0.1123, 0.3602, 0.6145], ["H", "8f", 0.1417, 0.294, 0.1018], ["H", "8f", 0.1847, 0.1786, 0.4928], ["H", "8f", 0.2078, 0.1234, 0.9092]], "relaxed_in": "r²SCAN+rVV10", "starting_structure": "a measured one from the Crystallography Open Database"}, "values": {"band_gap_eV": 3.85, "gap_type": "between opposite spins", "valence_top_at": "zone-boundary point k = (0.5, 0.5, 0)", "conduction_bottom_at": "zone-boundary point k = (0.5, 0.5, 0)", "least_direct_gap_eV": 3.95, "least_direct_gap_at": "zone-boundary point k = (0.5, 0.5, 0)"}, "ground_state": {"method": "r²SCAN+rVV10", "program": "dft", "energy_above_hull_meV_per_atom": 321, "band_gap_eV": 1.68, "magnetic_order": "ferromagnetic", "kind_of_order_is_decided_in_this_method": false}, "notes_on_the_results": {"notes": ["The valence top is in the majority spin, and the conduction bottom in the other.", "The remaining notes are on the crystal's structure and ground state.", "The magnetic order is undecided, since the lowest states are too close to rank with confidence."]}, "run_times": {"this_property": ["HSE06 single point with band energies (66 atoms, 12 k-points, bands at 3 k-points, spin-polarised): 93 s on 16 vCPUs (AMD EPYC)."]}}